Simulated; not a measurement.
{"formula": "Ga", "space_group": "Cmcm", "property": "Bader charges", "method": {"name": "r²SCAN, with Bader's analysis of the density", "program": "our DFT code", "known_error": "In our tests on over 100 crystals, our DFT code's and VASP's mean charges of an element differed by 0.01 e in the median, and by about 0.3 e at most, in perchlorates, where our DFT code's match a calculation with all the electrons."}, "notes": ["A Bader charge is not an oxidation state: in a salt it's usually smaller, and in an alloy it also counts how the atoms share the space.", "Our own script averages the atoms' charges, and gives any maximum of the density on a bond between two like atoms of a non-metal or metalloid to those atoms.", "Electrons between the atoms, as in an electride, count as an atom's unless the density has a maximum there.", "The remaining notes are on the crystal's structure and ground state.", "A real form can lie above another if it is made at high pressure or temperature. DFT can also misrank two forms, as r²SCAN puts rutile above anatase, and hcp Co above bcc."], "caution": "The crystal's structure or ground state is in some doubt; see the notes after the results.", "values": {"mean_charges_e": {"Ga": 0.0}, "mean_basin_volumes_Å3": {"Ga": 18.1}}, "structure": {"cell": {"a": 2.74, "b": 7.944, "c": 3.332}, "sites": [["Ga", "4c", 0, 0.1338, 0.25]], "relaxed_in": "r²SCAN", "starting_structure": "a measured one from the Crystallography Open Database"}, "ground_state": {"method": "r²SCAN", "program": "our DFT code", "energy_above_hull_meV_per_atom": 81, "magnetic_order": "none"}, "notes_on_the_results": {"notes": ["The remaining notes are on the crystal's structure and ground state.", "The crystal's relaxation began in space group C2/c with 2 atoms in the primitive cell, and ended within 0.03 Å of the higher symmetry of space group Cmcm.", "Another structure of this formula, a measured one (COD 9008085) in space group Cmce, lies 80 meV per atom below the crystal."]}, "run_times": {"this_property": ["Our DFT code, r²SCAN single point with Bader charges (2 atoms, 6,048 k-points): 11 s on 4 vCPUs (AMD EPYC)."]}}